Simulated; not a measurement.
{"formula": "FeSi2", "space_group": "P4/mmm", "property": "dilute substitutional solute", "of": {"solute": "Sb"}, "method": {"name": "r²SCAN supercell, relaxed in a fixed cell and corrected for its strain", "program": "dft", "known_error": "In pure non-magnetic metals, plain r²SCAN missed 22 measured heats of solution by 0.13 eV on average and up to 0.5, 32 changes of volume by 0.6 Å³ and up to 3.8, with transition metals' the worst, and 18 bindings with a vacancy by 0.07 eV and up to 0.2, and all three heats at saturation were 0.3 to 0.7 eV too high; no compound was checked; no magnet was checked in this functional."}, "notes": ["Those differ slightly, which adds to the error of any difference between the runs, and can by itself fail a check.", "One atom of Sb took the place of one of Si or Fe in a ferromagnetic supercell of 54 atoms that repeats every 9.5 Å, and the atoms were relaxed in the fixed cell. Each of two unlike sites was calculated.", "The remaining notes are on the crystal's structure and ground state.", "A real form can lie above another if it is made at high pressure or temperature. DFT can also misrank two forms, as r²SCAN puts rutile above anatase, and hcp Co above bcc.", "r²SCAN puts the magnetic metals Cr, Fe and Co too low in energy beside many of their compounds, so one that has been made can seem unstable, most of all where that element is among its competing phases."], "caution": "Some of these results are doubtful; see the notes after them.", "structure": {"cell": {"a": 2.684, "c": 5.102}, "sites": [["Fe", "1a", 0, 0, 0], ["Si", "2h", 0.5, 0.5, 0.2708]], "relaxed_in": "r²SCAN", "starting_structure": "a calculated one from the Materials Project"}, "values": {"heat_of_solution_from_its_element_eV": null, "heat_of_solution_at_saturation_eV": null, "change_of_volume_Å3_per_solute_atom": null}, "ground_state": {"method": "r²SCAN", "program": "dft", "energy_above_hull_meV_per_atom": 71, "magnetic_order": "ferromagnetic", "kind_of_order_is_decided_in_this_method": false}, "notes_on_the_results": {"notes": ["With the Sb on Si, a check fails. It changes the moments of atoms over 5.1 Å away by up to 0.4 μB, so the supercell has left the crystal's magnetic state. So the numbers below are only as calculated, and none counts as a value.", "Its heat of solution on Si is 2.09 eV, counted from rhombohedral Sb (space group R-3m). That is for the growth of the host that favours the solute most, with a chemical potential, counted from the element at 0 K, of −0.09 eV for Si, in equilibrium with solid FeSi from the Materials Project. The heat would be 6.39 eV on Fe, in the growth that favours each. So those differences needn't be site preferences. The Sb prefers the site of Si to that of Fe by 4.48 eV where the host is grown poorest in Si, and the site of Si to that of Fe by 4.21 eV where it is poorest in Fe. None of the compounds of Sb that were calculated would form first in that growth, so the heat at saturation is the same. The higher the heat at saturation, the less dissolves.", "With the Sb on Si, relaxing moves the nearest atoms: 6 Si by between 0.03 Å inwards and 0.21 Å outwards; 4 Fe by 0.09 Å outwards. The Sb ends 0.12 Å off the site, and as nearest neighbours has 6 Si at 2.43 to 2.85 Å and 4 Fe at 2.50 Å. By the cell's stress and the host's bulk modulus, each atom of Sb would swell the crystal by 10.7 Å³, or 87% of a mean atom's volume. For the fixed cell's strain, 0.07 eV has been taken off its energy there. For a large misfit, larger cells changed the heats by up to 0.2 eV in our three tests, and may change them by more. The Sb has next to no moment. It changes the crystal's net moment by +0.06 μB.", "With the Sb on Fe, a check fails. It changes the moments of atoms over 5.1 Å away by up to 0.6 μB, so the supercell has left the crystal's magnetic state. That bears only on a much dearer site's figure.", "No site between the atoms was calculated. Each cell was relaxed again after the Sb had been pushed 0.3 Å off its place, so that no symmetry could hold it. That gained no more than 0.02 eV. A lower form may still have been missed. Zero-point motion and the entropy of vibrations are left out.", "The remaining notes are on the crystal's structure and ground state.", "The crystal lies 71 meV per atom above another structure of this formula, a measured one (COD 2106045) in space group Cmce.", "The magnetic order is undecided, since the lowest states are too close to rank with confidence. DFT often gives a metal weak moments that the real one lacks, so this one's may not be real."]}, "run_times": {"this_property": ["Choice of a supercell: 2 s on 16 vCPUs (Intel Xeon).", "r²SCAN single point, 4 runs (spin-polarised): from 10 s (3 atoms, 3,888 k-points) to 3.5 min (54 atoms, 6×6×6 k-mesh) on 4 vCPUs, summing to 4.1 min.", "r²SCAN single point, 2 runs (54 atoms, 6×6×6 k-mesh, spin-polarised): 2.3 to 2.6 min each on 16 vCPUs (AMD EPYC).", "r²SCAN relaxation in a fixed cell, 3 runs (54 atoms, 3×3×3 k-mesh, spin-polarised): from 2.3 min (10 steps) to 8.0 min (9 steps) on 4 vCPUs, summing to 13 min.", "r²SCAN single point (54 atoms, 6×6×6 k-mesh, spin-polarised): 3.0 min on 16 vCPUs (AMD EPYC).", "r²SCAN relaxation in a fixed cell, 2 runs (54 atoms, 3×3×3 k-mesh, spin-polarised): 1.7 min (6 steps) and 1.8 min (5 steps) on 16 vCPUs (AMD EPYC).", "r²SCAN relaxation in a fixed cell, with its SCF unconverged (54 atoms, 3×3×3 k-mesh, spin-polarised, 3 steps): 20 min on 4 vCPUs (AMD EPYC 9R45).", "r²SCAN relaxation in a fixed cell (54 atoms, 3×3×3 k-mesh, spin-polarised, 7 steps): 34 min on 16 vCPUs (Intel Xeon).", "Together these used 15 vCPU-hours.", "Its runs, timed or not, include those on the perfect crystal, but not any shared ones behind its elements' energies and its competing phases."]}}